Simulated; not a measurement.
{"material": "amorphous Si₈₀Ti₂₀ oxide", "nominal_atomic_percent": {"O": 66.67, "Si": 26.67, "Ti": 6.67}, "how_its_cells_were_made": "The learned potential PET-MAD-S 1.6 cooled 6 melts of about 102 atoms (starting temperature 4100 to 4500 K) at 90 to 99 K/ps, with its pressure corrected to DFT's, to 45% of their starting temperature, and then to 300 K in a few ps. VASP, in r²SCAN+rVV10 without spin, then relaxed each glass's atoms and volume at 0 K. Springs kept the hot anions from pairing. So fast a quench leaves more disorder than a real glass has, and the composition may really crystallise or unmix.", "cell": "Number 2 of 6. One cell's values scatter about the glass's.", "atoms_in_the_cell": {"O": 68, "Si": 27, "Ti": 7}, "structure": {"method": "A learned potential's quench, last relaxed in r²SCAN+rVV10 by our DFT code.", "cubic_cell_side_angstrom": 11.283, "positions_angstrom": {"O": [[4.41, 8.14, 10.92], [4.23, 4.71, 1.27], [10.05, 2.29, 5.22], [2.72, 9.1, 1.37], [6.21, 9.59, 9.68], [0.25, 3.93, 6.64], [5.67, 4.32, 6.37], [0.93, 3.38, 4.16], [8.31, 11.1, 9.03], [5.08, 0.97, 2.57], [4.08, 1.8, 0.39], [8.06, 9.4, 6.92], [9.96, 10.68, 5.56], [5.04, 10.83, 5.26], [10.91, 6.87, 10.65], [5.42, 8.32, 5.12], [0.45, 10.61, 0.93], [4.22, 1.63, 9.14], [3.04, 2.67, 2.68], [10.07, 0.86, 10.59], [1.05, 1.46, 5.97], [1.17, 4.71, 0.94], [2.6, 7.57, 4.15], [0.76, 1.91, 0.6], [5.75, 9.77, 2.91], [5.13, 10.45, 0.63], [1.09, 9.6, 3.31], [6.21, 7.47, 8.11], [0.18, 3.23, 9.24], [10.34, 5.43, 8.45], [0.35, 7.15, 2.65], [4.77, 7.25, 2.07], [7.38, 0.32, 1.56], [2.58, 0.25, 2.11], [0.36, 8.06, 5.37], [1.66, 5.27, 8.41], [7.97, 0.92, 6.1], [9.76, 5.23, 1.47], [7.48, 6.2, 6.12], [7.1, 5.38, 1.43], [7.52, 10.07, 4.59], [8.39, 4.52, 10.64], [2.74, 3.69, 10.18], [9.9, 0.97, 1.91], [2.55, 6.66, 0.8], [4.23, 6.23, 6.5], [8.99, 7.53, 8.74], [4.93, 1.91, 6.2], [3.65, 10.38, 9.77], [8.22, 2.95, 1.42], [0.75, 10.05, 7.23], [8.32, 2.45, 9.13], [3.41, 0.04, 7.3], [4.25, 5.64, 9.19], [8.03, 1.66, 3.66], [6.02, 3.28, 10.39], [3.4, 3.7, 5.06], [6.29, 0.8, 10.28], [0.26, 7.7, 8.09], [3.53, 3.65, 7.66], [2.58, 8.33, 6.8], [10.29, 1.06, 7.97], [6.93, 4.76, 8.5], [7.87, 3.63, 5.34], [1.76, 0.91, 9.32], [6.01, 11.28, 7.7], [2.54, 5.14, 3.08], [6.1, 5.19, 3.97]], "Si": [[6.86, 4.89, 5.37], [9.26, 1.12, 9.21], [10.93, 0.73, 0.69], [5.91, 11.02, 1.91], [2.46, 3.69, 3.78], [3.67, 1.41, 1.92], [0.28, 4.44, 8.16], [1.69, 10.21, 1.93], [2.67, 5.18, 1.45], [8.39, 4.51, 0.96], [1.06, 8.04, 3.86], [8.38, 10.6, 5.85], [3.65, 7.84, 1.03], [6.72, 11.02, 9.12], [4.85, 0.36, 6.63], [3.06, 4.61, 8.88], [3.21, 0.38, 8.88], [4.33, 3.37, 6.31], [4.85, 9.63, 10.55], [8.45, 2.14, 5.13], [7.42, 3.73, 9.62], [8.38, 1.49, 2.11], [0.26, 2.79, 5.5], [10.48, 6.93, 9.06], [5.14, 1.93, 10.43], [0.97, 8.48, 6.86], [5.94, 9.71, 4.5]], "Ti": [[7.82, 7.64, 7.37], [11.27, 6.15, 1.08], [5.5, 5.83, 7.88], [11.18, 0.2, 6.66], [3.75, 7.64, 5.59], [5.53, 5.61, 2.25], [1.4, 2.44, 10.27]]}}, "density": {"method": "The volume that VASP's r²SCAN+rVV10 gave after the learned potential's quench.", "known_error": "It was 4% from the measured density (root mean square) in 45 oxide glasses and dense films.", "g_per_cm3": 2.52}, "thermal_conductivity": {"method": "Calculated by the harmonic theory of Allen and Feldman, in r²SCAN+rVV10 without spin, by our plane-wave PAW DFT code. That relaxed the cell's atoms again at its volume, to 0.003 eV/Å, and found its force constants by perturbation theory, at 500 eV and Γ. They were interpolated to 4×4×4 wavevectors, with the long-ranged forces of the Born charges. A mode's diffusivity sums its couplings to the others by the heat flux, and we gave that sum's delta function a Gaussian's standard deviation of 1.4 meV, which is four spacings of the lower half of the modes. The modes have Bose–Einstein statistics, and the structure is frozen at every temperature. Anharmonicity, the long free paths of sound waves, any electrons' heat and a film's interfaces are left out.", "known_error": "It usually reads low, and it failed its check on films. For about 55 bulk oxide glasses at room temperature, it gave a median 0.8 of the measured value, and 0.65 to 1.1 for eight in ten. About a quarter of those were measured as diffusivities, which we multiplied by our own heat capacities. For 19 oxide and nitride films the median was 0.8 too, but that range was 0.5 to 1.6, and it predicted the changes between one laboratory's films no better than assuming none. In–Zn and In–Ga–Zn oxides read 0.45 to 0.75, and no oxide of Hf or Zr could be checked. Other temperatures are nearly unchecked, and the cold values can be much lower still, as Si₃N₄'s was at 100 K.", "at_300_k_w_per_m_k": 0.914, "along_x_y_and_z_at_300_k_w_per_m_k": [0.912, 0.9, 0.931], "by_temperature_w_per_m_k": {"100 K": 0.471, "150 K": 0.644, "200 K": 0.763, "250 K": 0.849, "300 K": 0.914, "400 K": 1.0, "500 K": 1.06, "600 K": 1.1}}, "dielectric_response": {"method": "Perturbation theory in r²SCAN+rVV10 by our DFT code, on a shifted 2×2×2 mesh, with the ions' part from the harmonic modes at Γ. One soft mode can dominate that part in a cell.", "known_error": "These weren't themselves checked against measurements. In 356 oxide cells both constants were a median 2% above those of a method in VASP, whose static constant erred by about 25% against measured oxides. That one was 1.6 to 1.8 times too high for five of nine films with much La or Zr, and only 0.4 to 0.6 of the four highest measured constants, those of Nb₂O₅, SrTa₂O₆, LaLuO₃ and a bismuth borate.", "electronic_dielectric_constant": 2.6, "static_dielectric_constant": 5.47, "mean_born_charges_e": {"O": -1.79, "Si": 3.48, "Ti": 3.92}}, "run_times": ["r²SCAN+rVV10 relaxation, perturbation theory with a field and Allen–Feldman sums in our DFT code (102 atoms): 472 s on 16 vCPUs (AMD EPYC)."]}